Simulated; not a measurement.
{"formula": "Sc4SeS5", "space_group": "C2/m", "property": "Bader charges", "method": {"name": "r²SCAN, with Bader's analysis of the density", "program": "our DFT code", "known_error": "In our tests on over 100 crystals, our DFT code's and VASP's mean charges of an element differed by 0.01 e in the median, and by about 0.3 e at most, in perchlorates, where our DFT code's match a calculation with all the electrons."}, "notes": ["Sites are numbered by element in the order of the structure's list, and are given only where an element's atoms differ by 0.05 e or more.", "A Bader charge is not an oxidation state: in a salt it's usually smaller, and in an alloy it also counts how the atoms share the space.", "Our own script averages the atoms' charges, and gives any maximum of the density on a bond between two like atoms of a non-metal or metalloid to those atoms."], "caution": "The crystal's structure or ground state is in some doubt; see the notes after the results.", "structure": {"cell": {"a": 16.132, "b": 3.732, "c": 7.65, "beta": 105.49}, "sites": [["Sc", "4i", 0.1809, 0, 0.1175], ["Sc", "4i", 0.495, 0, 0.7297], ["Se", "2a", 0, 0, 0], ["S", "2c", 0, 0, 0.5], ["S", "4i", 0.3386, 0, 0.1343], ["S", "4i", 0.3379, 0, 0.674]], "relaxed_in": "r²SCAN", "starting_structure": "a calculated one from the Alexandria database"}, "values": {"mean_charges_e": {"Sc": 1.86, "Se": -1.28, "S": -1.23}, "charges_of_unlike_sites_e": {"S1": -1.26, "S2": -1.28, "S3": -1.17}, "mean_basin_volumes_Å3": {"Sc": 10.3, "Se": 27.7, "S": 30.5}}, "ground_state": {"method": "r²SCAN", "program": "our DFT code", "energy_above_hull_meV_per_atom": 95, "magnetic_order": "none"}, "notes_on_the_results": {"notes": ["The remaining notes are on the crystal's structure and ground state.", "In r²SCAN, a gap as narrow as this crystal's is often half the real one, or less."]}, "run_times": {"this_property": ["Our DFT code, r²SCAN single point with Bader charges (10 atoms, 200 k-points): 21 s on 4 vCPUs (AMD EPYC)."]}}